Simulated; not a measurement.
{"formula": "As4S3", "space_group": "Pnma", "property": "the elastic constants, and the bulk, shear and Young's moduli", "method": {"name": "small strains, starting from the crystal as relaxed in BEEF-vdW", "program": "VASP 6.6.1", "run_in": "BEEF-vdW", "as_run": ["VASP strained the relaxed crystal, in BEEF-vdW."], "in_general": "The cell is strained slightly along each independent direction, its atoms are relaxed, and the elastic constants are read from the stresses, in the ground state's own method and magnetic order. The moduli are Hill's means for a dense polycrystal at 0 K. They say how a perfect crystal gives at first, and nothing of when it yields or breaks. Our DFT code, VASP or ABINIT gives the forces and stresses, and our own scripts fit the constants to them. Outside our DFT code they also relax the atoms, and they correct VASP's stress for its cutoff.", "caveats": ["The moduli of chains, molecules or separate atoms can depend strongly on how dispersion forces are treated. In our tests on seven such crystals, rVV10 multiplied r²SCAN's bulk modulus by 1.0 to 2.1, most in a noble gas and least in those with hydrogen bonds.", "Another known form has the same space group, so a measurement may be of that."]}, "notes": ["VASP strained the relaxed crystal, in BEEF-vdW.", "The moduli of chains, molecules or separate atoms can depend strongly on how dispersion forces are treated. In our tests on seven such crystals, rVV10 multiplied r²SCAN's bulk modulus by 1.0 to 2.1, most in a noble gas and least in those with hydrogen bonds."], "caution": "Some of these results are doubtful; see the notes after them.", "values": {"bulk_modulus_in_GPa": 4, "shear_modulus_in_GPa": 2, "Young's_modulus_in_GPa": 5}, "structure": {"cell": {"a": 9.767, "b": 9.036, "c": 10.811}, "sites": [["As", "4c", 0.008, 0.25, 0.0582], ["As", "4c", 0.1622, 0.25, 0.5566], ["As", "8d", 0.1472, 0.61, 0.7965], ["S", "4c", 0.3852, 0.25, 0.6164], ["S", "8d", 0.1737, 0.0608, 0.4188]], "relaxed_in": "BEEF-vdW", "starting_structure": "a measured one from the Crystallography Open Database"}, "notes_on_the_results": {"notes": ["Elastic constants in GPa (atoms relaxed under strains of about 1%, x along a and y in the plane of a and b): C₁₁ = 6.7, C₁₂ = 3.3, C₁₃ = 2.9, C₂₂ = 4.2, C₂₃ = 3.6, C₃₃ = 5.8, C₄₄ = 2.6, C₅₅ = 3.2, C₆₆ = 2.7.", "A polycrystal, by Hill's mean: bulk modulus 4.0 GPa, shear modulus 1.8 GPa, Young's modulus 4.7 GPa, Poisson's ratio 0.30. The crystal is so anisotropic that the mean is only a rough guide, since Reuss's and Voigt's bounds put the shear modulus between 1.5 and 2.1 GPa."]}, "run_times": {"this_calculation": ["The learned potential PET-OMat, finite-difference Hessian to precondition DFT's relaxation, 7 runs (28 atoms): 11 to 17 s each on 4 vCPUs (AMD EPYC), summing to 1.7 min.", "VASP, BEEF-vdW relaxation in a fixed cell for the elastic constants, 7 runs (28 atoms, 24 k-points): from 7.5 min (2 steps) to 23 min (5 steps) on 32 vCPUs, summing to 1.8 h.", "Together these used 59 vCPU-hours."]}}